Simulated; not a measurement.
{"formula": "TaNi5Zn2", "space_group": "I4/mmm", "property": "relaxed structure and formation energy", "method": {"name": "r²SCAN", "program": "dft", "known_error": "On alloys and other crystals with few anions or none in our tests, it missed measured formation enthalpies by 0.05 eV per atom and volumes by 1.5% on average. Its competing phases and elements may have used any of our builds. Put on one zero, their energies agreed within 0.13 meV per atom in nine of ten, but about one magnetic run in fifty ended in another state."}, "notes": ["A learned potential took the relaxation's first steps, and DFT finished it. No distortion of lower symmetry was looked for, except any that an order of spins or orbitals brings, so the crystal may be unstable against one.", "The values with spin–orbit coupling rest on a further run, with no atom moved. All the others leave it out.", "The hull is built from a list of measured and predicted phases of these elements, in the same method. Most of those were relaxed by a learned potential and then loosely by DFT, which in a few left the potential's cell as it was.", "In our tests the cohesive energies of 22 transition metals missed by 0.4 eV per atom on average, and a compound carries its elements' errors in proportion.", "The states at the Fermi level are averaged over about 0.1 eV.", "A label such as Ni1 counts that element's sites, in the structure's order.", "The formation energy is relative to bcc Ta, ferromagnetic fcc Ni and hcp Zn.", "Our list of phases has no other structure of this formula, so none was compared."], "structure": {"cell": {"a": 3.665, "c": 14.05}, "sites": [["Ta", "2a", 0, 0, 0], ["Ni", "2b", 0, 0, 0.5], ["Ni", "8g", 0, 0.5, 0.126], ["Zn", "4e", 0, 0, 0.253]], "relaxed_in": "r²SCAN", "before_relaxation": {"source": "a calculated one from the Alexandria database", "space_group": "I4/mmm", "cell": {"a": 3.713, "c": 14.216}, "sites": [["Ta", "2a", 0, 0, 0], ["Ni", "2b", 0, 0, 0.5], ["Ni", "8g", 0, 0.5, 0.1253], ["Zn", "4e", 0, 0, 0.2529]]}}, "values": {"formation_energy_eV_per_atom": -0.304, "energy_above_hull_meV_per_atom": 0, "cohesive_energy_eV_per_atom": 4.57, "band_gap_eV": 0.0, "states_at_fermi_level_per_eV_per_atom": 0.32, "unenhanced_sommerfeld_coefficient_mJ_per_K2_per_mol_of_atoms": 0.74, "density_g_per_cm3": 10.65, "volume_Å3_per_atom": 11.79, "magnetic_order": "none", "formation_energy_with_spin_orbit_eV_per_atom": -0.307, "band_gap_with_spin_orbit_eV": 0.0, "states_at_fermi_level_with_spin_orbit_per_eV_per_atom": 0.32, "dimensions_of_bonding": 3, "is_polar": false, "nearest_neighbours_Å": {"Ni–Zn": 2.5, "Ni–Ni": 2.55, "Ta–Ni": 2.55}, "neighbours": {"Ta": "12 Ni (8 at 2.55 and 4 at 2.59 Å) [cuboctahedron]", "Ni1": "8 Ni at 2.55 Å and 4 Ta at 2.59 Å [cuboctahedron]", "Ni2": "4 Zn (2 at 2.50 and 2 at 2.56 Å), 2 Ta at 2.55 Å and 6 Ni (2 at 2.55 and 4 at 2.59 Å) [cuboctahedron]", "Zn": "8 Ni (4 at 2.50 and 4 at 2.56 Å) and 4 Zn at 2.59 Å [cuboctahedron]"}, "shortest_distances_of_other_pairs_Å": {"Ta–Zn": 3.55, "Ta–Ta": 3.66}, "lowest_mixture_of_other_formulas": [{"formula": "TaNi3", "space_group": "I4/mmm", "share_of_atoms": 0.5, "formation_energy_eV_per_atom": -0.341, "structure_is_from": "the Materials Project"}, {"formula": "NiZn", "space_group": "P4/mmm", "share_of_atoms": 0.5, "formation_energy_eV_per_atom": -0.254, "structure_is_from": "the Materials Project"}], "energy_above_that_mixture_meV_per_atom": -7}, "notes_on_the_results": {"notes": ["The relaxed crystal is itself among the listed phases, one from Alexandria.", "No lower state came from starting with parallel spins."]}, "run_times": {"relaxation_and_ground_state": ["The learned potential PET-OMat, first guess at the structure, which DFT may not use (8 atoms): 9 s on 4 vCPUs (Intel Xeon).", "r²SCAN single point, 5 runs (8 atoms): from 4 s (400 k-points, light settings) to 18 s (1,125 k-points) on 4 vCPUs, summing to 47 s.", "r²SCAN relaxation, 2 runs (8 atoms, 6 steps): 12 s (400 k-points) and 16 s (1,125 k-points) on 4 vCPUs.", "r²SCAN single point with band energies (8 atoms, 512 k-points, bands at 223 k-points): 12 s on 4 vCPUs (Intel Xeon 6975P-C).", "r²SCAN single point with density of states (8 atoms, 243 k-points, 1,944-point k-mesh for the density of states): 15 s on 4 vCPUs (Intel Xeon Platinum 8488C).", "r²SCAN+SOC single point with density of states (8 atoms, 243 k-points, 1,944-point k-mesh for the density of states): 3 s on one H100 GPU.", "Together these used 7.4 vCPU-minutes and 3 s of an H100."]}}